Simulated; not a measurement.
{"film": "amorphous In–Ga–Zn oxide (In:Ga:Zn = 10:1:1)", "defect": "one added H", "method": "Plane-wave PAW DFT in VASP 6.6.1, with the potentials In_d, Ga_d_GW, Zn, O and H, at 450 eV, in a periodic amorphous cell of about 72 metal atoms, made self-consistent at the one k-point (¼, ¼, ¼). Each run begins with a rough one in PBEsol, which in a charged cell gives a BRMIX warning, as it starts from neutral atoms. Every run is a single point at a structure that r²SCAN relaxed in our DFT code, in a cell that a learned potential had quenched. A defect's structure is a minimum from a search about one site. It needn't be the lowest there, nor its charge the stable one. The cell has one defect for about 100 O, and a uniform background cancels any charge. Its O are matched to the perfect film's by the least movement, which also names any vacant site, and a distance from the defect is from the nearest of that site and its H. r²SCAN and LAK are meta-GGAs, and HSE06 is a screened hybrid. A shift is a core electron's binding energy, as XPS sees it, less its element's mean in the perfect cell. An initial-state shift has no hole, and is that of the depth of r²SCAN's 1s level, for the metals too. A shift with the hole comes from the cost in total energy of taking an electron from one atom's O 1s, In 3d, Ga 2p or Zn 2p shell and out of the cell, while the valence electrons relax, without spin, and the atoms and the other core electrons are held. That cost less the 1s level's depth is set against its mean over eight O, or two atoms of that metal, drawn at random from the perfect cell, and the difference is added to the initial-state shift. A defect's cell is aligned with the perfect one on the levels of the half of the atoms that lie furthest from the defect. The atoms described are any hydroxyl's O, the nearest metal to any H on metal and, where electrons are trapped, the nearby metal or pair of metals whose spheres gain most s electrons in r²SCAN. Beside an H, those must also match the metals that hold the electrons in our DFT code. If that leaves no O or no metal, the most changed one is added, which is that within 4 Å whose 1s level the defect moves most, up or down. In, Ga and Zn count as bonded to O within 2.65, 2.35 and 2.5 Å, and to H within 2.45, 2.2 and 2.25, and H to O within 1.3.", "film's_making": "The film is modelled by 7 cubic, periodic and stoichiometric cells of 177 atoms, with no surface and no hydrogen of their own. A learned potential cooled each from a melt, at 30 K/ps from 1,900 to 700 K, at no pressure. Most compositions were cooled more slowly, but those like this one then tend to crystallise. 1 more of this film's cells was dropped for beginning to crystallise. r²SCAN relaxed the cells to zero pressure, though a cube keeps a shear stress of about 1 GPa, and aged them: it put a vacancy (neutral, and +2) or a proton at each O, or a hydride beside each metal atom, relaxed, undid that and relaxed again, and kept any form that was over 0.04 eV lower with no O–O or metal–metal bond. A wider search can still find lower ones. A sputtered or ALD film isn't made so, and its structure may differ.", "known_errors": "An initial-state shift can have the wrong sign beside a defect: in our first 450 or so defects, r²SCAN's hole added 0.4 to 1.0 eV at a hydroxyl, and took 0.3 to 1.0 eV from a metal with trapped electrons, 0.2 ± 0.1 from a hydride's metal and 0.1 ± 0.2 from an O beside a vacancy. Beside a charged defect that was alone, with no free carriers, the shifts would be roughly 0.2 eV higher for each positive charge and lower for each negative one, which can be 100% of them, and that isn't added. The few drawn atoms leave the zero of the shifts with a hole unsure by about 0.04 eV, or 8% of a shift of 0.5 eV. In five defects' cells, a cutoff of 600 eV or four k-points moved r²SCAN's shifts by at most 0.01 eV, or 2% of their mean size. Between gases, such shifts were within about 5% of those of PySCF with all electrons, though each metal had only two or three gases. No larger cell was tried, and no second code has repeated a film.", "lab_check": "Against hydroxyls' measured O 1s shifts in eight crystalline hydroxides and oxyhydroxides, r²SCAN's were 14% (0.16 eV) off on average, mostly too small, which passes our bar of 25%. LAK's and HSE06's were 12% off. In amorphous InGaZnO₄, ZnGa₂O₄ and ZnAl₂O₄, seven separations of O 1s from a metal's line, less the same in that metal's own oxide, were 92% (0.23 eV) off in r²SCAN, which misses that bar, though the sources themselves scatter by 0.1 to 0.3 eV. The shifts of metal–metal bonds in GaSe and InSe had the right sign and were 33% too small, but are too few for a test. No shift at a vacancy or a hydride was checked.", "series": "XPS shifts: added H atoms in amorphous In–Ga–Zn oxide (In:Ga:Zn = 10:1:1)", "cell": {"name": "cell 5, site 167", "atoms_with_no_defect": "In60 Ga6 Zn6 O105", "side_Å": 13.35, "film's_density_g/cm³": 6.57}, "charge": "−1", "hydrogen_is": "H on metal", "atoms_within_4_Å_of_the_defect_or_described_below,_by_their_numbers_in_this_cell,_xyz_in_Å": "H 177: 0.00 0.00 0.00; In 32: 0.22 -1.91 0.07; In 6: -0.96 0.58 1.61; O 167: 0.23 -1.19 2.15; Zn 67: -2.17 -0.08 -1.26; O 93: 0.79 2.10 1.16; O 81: -0.87 -1.62 -1.78; O 99: 1.47 0.14 -2.10; O 108: -2.52 -0.55 0.58; O 100: -1.30 1.49 -1.88; In 26: -0.53 2.90 -0.49; O 139: -1.92 2.50 1.14; O 110: 2.07 -2.65 -0.64; In 2: 0.09 -0.73 -3.51; Ga 64: 1.84 1.88 -2.45; Zn 70: 2.55 1.67 1.98; Zn 69: 1.96 -1.27 3.04; In 3: 3.04 -1.27 -2.07; O 173: -0.39 -3.65 1.37; O 121: -1.20 0.93 3.64; O 97: 0.96 3.38 -1.84", "about_this_form": ["This form came from a search for H on metal, which usually isn't the lowest at this charge: in r²SCAN a hydroxyl beside a metal–metal bond is often lower."], "atoms": [{"line": "O 1s of atom 167", "is": "the most changed O within 4 Å", "neighbours_(and_how_many_O_each_metal_has)": "Zn at 1.95 Å (4 O), In at 2.18 Å (5 O), In at 2.20 Å (4 O), In at 2.20 Å (5 O)", "from_the_defect_Å": 2.47, "in_the_perfect_film": "Zn at 2.03 Å (4 O), In at 2.13 Å (5 O), In at 2.16 Å (5 O), In at 2.37 Å (5 O)", "moved_from_there_Å": 0.41, "initial-state_shift_in_r²SCAN_eV": -0.17, "of_which_the_change_from_the_perfect_film_eV": -0.62, "shift_with_the_hole_eV": {"r²SCAN": -0.24, "LAK": -0.29, "HSE06": -0.28}}, {"line": "In 3d of atom 32", "is": "the nearest metal to an H on metal", "neighbours": "O at 2.11, 2.17, 2.20 and 2.26 Å; H at 1.92 Å; nearest metal In at 3.16 Å", "from_the_defect_Å": 1.92, "in_the_perfect_film": "O at 2.07, 2.08, 2.13, 2.19 and 2.56 Å; nearest metal In at 3.29 Å", "moved_from_there_Å": 0.41, "initial-state_shift_in_r²SCAN_eV": 0.54, "of_which_the_change_from_the_perfect_film_eV": -0.12, "shift_with_the_hole_eV": {"r²SCAN": 0.25, "LAK": 0.26, "HSE06": 0.27}}], "other_atoms_within_4_Å": {"columns": "the atom (and its neighbours), its distance from the defect in Å, its initial-state shift in r²SCAN, and the change in that from the perfect film, in eV", "rows": ["In 6 (5 O and 1 H, was 5 O) 1.97 -0.15 -0.23", "Zn 67 (4 O, was 5 O) 2.51 -0.51 -0.15", "O 93 (In3Zn) 2.53 -0.09 -0.32", "O 81 (In3Zn) 2.57 -0.20 -0.25", "O 99 (In2Ga) 2.57 0.02 -0.15", "O 108 (In2Zn) 2.65 -0.73 -0.25", "O 100 (In2Zn, was In3Zn) 2.72 -0.49 -0.62", "In 26 (6 O) 2.99 -0.12 -0.26", "O 139 (In3) 3.35 -0.22 -0.17", "O 110 (In4) 3.42 0.18 -0.08", "In 2 (5 O, was 6 O) 3.59 0.48 -0.12", "Ga 64 (4 O) 3.60 -0.19 -0.20", "Zn 70 (4 O) 3.64 0.19 -0.13", "Zn 69 (4 O) 3.83 -0.17 -0.10", "In 3 (6 O) 3.89 0.23 0.06", "O 173 (In4) 3.92 0.38 -0.26", "O 121 (In3) 3.95 -0.31 -0.05", "O 97 (In2Ga) 3.97 -0.18 -0.12"]}, "initial-state_shifts_in_r²SCAN_of_the_cell's_105_O": {"mean_change_from_the_perfect_film_of_the_11_within_4_Å_eV": -0.26, "greatest_eV": {"here": 0.65, "at_the_same_sites_in_the_perfect_film": 0.67}, "number_over_+0.8_eV": {"here": 0, "at_the_same_sites_in_the_perfect_film": 0}}, "rough_addition_to_the_shifts_beside_the_defect_if_it_were_alone,_with_no_background_or_free_carriers,_as_a_point_charge_in_the_film's_calculated_static_permittivity_eV": -0.17, "mean_seconds_for_one_hole_on_16_vCPUs,_with_the_last_two_starting_from_r²SCAN's_orbitals": {"the start in PBEsol": 243, "r²SCAN": 376, "LAK": 422, "HSE06": 2396}, "run_times": ["r²SCAN ground state, with core levels and field gradients, in VASP, 2 runs (177 to 178 atoms): 831 to 919 s each on 16 vCPUs (AMD EPYC).", "single points with a core hole in r²SCAN, then LAK, then HSE06, in VASP, 2 runs (178 atoms): 2,838 to 4,040 s each on 16 vCPUs (AMD EPYC, Intel Xeon).", "LAK ground state, with core levels and field gradients, in VASP (178 atoms): 823 s on 16 vCPUs (AMD EPYC).", "HSE06 ground state, with core levels and field gradients, in VASP (178 atoms): 2,947 s on 16 vCPUs (AMD EPYC)."]}